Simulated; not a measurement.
{"formula": "FeCl2·2H2O", "space_group": "C2/m", "property": "dielectric response", "method": {"name": "r²SCAN+U+rVV10 (U = 2.5 eV on Fe) finite displacements for the vibrations and the Born charges, by forces and Berry phases, and HSE06 perturbation theory for the electronic permittivity, at 0 K, in its magnetic order", "program": "dft", "known_error": "In our tests of this method on magnetic insulators in which HSE06 gave a value, most of them with a U, the electronic permittivity was typically 5% from the measured one (12 crystals, whose mean errors reached 10%), and the static one typically 7% (15, many measured at room temperature, whose mean errors reached 21%), but no tested crystal was molecular or hydrogen-bonded or was made of layers or chains."}, "notes": ["Perturbation theory here doesn't take r²SCAN with spin, so the electronic permittivity is HSE06's, on the same structure.", "Harmonic stretches of bonds to H lie several per cent above the real ones.", "Any group that turns in the real crystal, and would add to the static permittivity, is held here in one orientation.", "The indices and the reflectance, at normal incidence, hold well below the gap and above the vibrations, and the polarisability is by Clausius and Mossotti's relation. A single permittivity is a mean over directions, and the single index and the reflectance follow from the mean electronic permittivity. The principal indices are listed lowest first, and the birefringence is their spread.", "Tensors have x along a and y in the plane of a and b, and a Born tensor is that of the atom at its site's listed position, with a row for each direction of the field.", "The listed frequencies are harmonic, at Γ and transverse, with each degenerate set given once, and a negative one is imaginary. Stability away from Γ wasn't calculated.", "The remaining notes are on the crystal's structure and ground state.", "In our tests on oxides, the gap in r²SCAN with a U missed measured ones by 0.5 eV on average, and was about as often too wide as too narrow.", "r²SCAN+U+rVV10 can choose the wrong magnetic order, or give one to a crystal that really has none."], "caution": "Some of these results are doubtful; see the notes after them.", "structure": {"cell": {"a": 7.184, "b": 8.418, "c": 3.634, "beta": 97.61}, "sites": [["Fe", "2a", 0, 0, 0], ["O", "4g", 0, 0.2437, 0], ["H", "8j", 0.0841, 0.3121, 0.1629], ["Cl", "4i", 0.2442, 0, 0.5521]], "relaxed_in": "r²SCAN+U+rVV10 (U = 2.5 eV on Fe)", "starting_structure": "a measured one from the Crystallography Open Database"}, "values": {"static_permittivity": 7.4, "electronic_permittivity": 2.8, "ionic_permittivity": 4.6, "refractive_index": 1.67, "principal_refractive_indices": [1.633, 1.646, 1.738], "birefringence": 0.106, "reflectance_below_the_gap": 0.063, "electronic_polarisability_Å3_per_formula_unit": 9.75, "static_permittivity_tensor": [[9.64, 0, -3.59], [0, 4.64, 0], [-3.59, 0, 7.92]], "electronic_permittivity_tensor": [[2.81, 0, 0.15], [0, 2.67, 0], [0.15, 0, 2.92]], "born_charges_e": [{"site": "Fe", "mean": 2.2, "tensor": [[1.97, 0, -0.04], [0, 2.26, 0], [0.01, 0, 2.37]]}, {"site": "O", "mean": -1.23, "tensor": [[-1.09, 0, -0.26], [0, -1.54, 0], [-0.22, 0, -1.07]]}, {"site": "H", "mean": 0.63, "tensor": [[0.65, 0.34, 0.23], [0.33, 0.64, 0.32], [0.2, 0.26, 0.59]]}, {"site": "Cl", "mean": -1.12, "tensor": [[-1.19, 0, -0.18], [0, -0.88, 0], [-0.18, 0, -1.28]]}], "infrared_active_frequencies_cm-1": [119, 169, 182, 192, 240, 342, 421, 508, 629, 1602, 3483, 3554], "permittivity_that_each_adds": [1.93, 0.57, 0.09, 0.61, 0.5, 0.74, 0.03, 0.0, 0.04, 0.02, 0.03, 0.04], "other_optical_frequencies_cm-1": [-13, 141, 149, 197, 209, 375, 400, 554, 616, 1635, 3489, 3527], "highest_polar_longitudinal_frequency_cm-1": 3629}, "measured": ["Measured: refractive index 1.6435 (at 589 nm, middle principal value).", "Measured: refractive index 1.633 (at 589 nm, middle principal value, optical data)."], "ground_state": {"method": "r²SCAN+U+rVV10", "program": "dft", "energy_above_hull_meV_per_atom": 0, "magnetic_order": "antiferromagnetic"}, "notes_on_the_results": {"notes": ["Of the 4.60 that the ions add to the mean permittivity, 1.93 comes from the vibration at 119 cm⁻¹ (kinetic energy 65% O and 34% Fe), 0.74 from that at 342 cm⁻¹ (93% H) and 0.61 from that at 192 cm⁻¹ (47% Cl, 36% Fe and 12% O).", "The lowest optical vibration's kinetic energy is 50% Cl and 48% O, and the highest one's 92% H.", "The lowest frequency is too near zero to tell whether the crystal would distort, since for such a vibration a real one under 32 cm⁻¹ can't be told from an imaginary one.", "The structure's symmetry forbids piezoelectricity.", "For comparison, the crystal was relaxed again and calculated wholly in PBEsol, with a U of 3.5 eV on Fe, without dispersion forces. Its volume there is 3.1% larger. Its gap on the k-mesh is then 3.23 eV. That gives a mean electronic permittivity of 2.99 and a static one of 6.67, with the lowest vibration at 32 cm⁻¹. That relaxation, and any run in PBEsol with phonons or Berry phases, count in this record's times, but not in its values."]}, "run_times": {"this_property": ["r²SCAN+U+rVV10 finite-difference Γ-point phonons with their ground state (18 atoms, 48 k-points, spin-polarised): 4.2 min on 16 vCPUs (AMD EPYC).", "r²SCAN+U+rVV10 single point with Berry-phase polarisation, 16 runs (18 atoms, 84 k-points, spin-polarised): 8 to 25 s each on 16 vCPUs (AMD EPYC), summing to 4.8 min.", "HSE06 single point (18 atoms, 12 k-points, spin-polarised): 83 s on 16 vCPUs (AMD EPYC).", "HSE06 DFPT permittivity and Born charges with their ground state (18 atoms, 12 k-points, further k-points of its own for the field's response, spin-polarised): 1.8 min on 16 vCPUs (AMD EPYC).", "PBEsol+U single point, 4 runs (18 atoms, spin-polarised): from 7 s (24 k-points, light settings) to 13 s (48 k-points) on 4 vCPUs (AMD EPYC), summing to 41 s.", "PBEsol+U search for the lowest filling of the orbitals, 2 runs (18 atoms, 12 k-points, spin-polarised, light settings): 6 to 15 s each on 4 vCPUs (AMD EPYC).", "PBEsol+U relaxation, 3 runs (18 atoms, spin-polarised): from 7 s (48 k-points, 2 steps) to 17 s (48 k-points, 10 steps) on 16 vCPUs (AMD EPYC), summing to 39 s.", "PBEsol+U single point with band energies, 2 runs (18 atoms, 180 k-points, spin-polarised): 10 s (bands at 21 k-points) and 20 s (bands at 102 k-points) on 16 vCPUs (AMD EPYC).", "PBEsol+U DFPT Γ-point phonons, permittivity and Born charges with their ground state (18 atoms, 48 k-points, 64-point k-mesh for the field's response in a reduced basis, 192-point k-mesh for the sum of the electric susceptibility, spin-polarised): 5.5 min on 16 vCPUs (AMD EPYC).", "Together these used 5.1 vCPU-hours."]}}